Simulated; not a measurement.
{"formula": "CoRh6Ga5", "space_group": "Immm", "property": "relaxed structure and formation energy", "method": {"name": "r²SCAN", "program": "dft", "known_error": "On magnetic metals in our tests, it missed measured formation enthalpies by 0.08 eV per atom and volumes by 2% on average. Its competing phases and elements may have used any of our builds. Put on one zero, their energies agreed within 0.13 meV per atom in nine of ten, but about one magnetic run in fifty ended in another state."}, "notes": ["A learned potential took the relaxation's first steps, and DFT finished it. No distortion of lower symmetry was looked for, except any that an order of spins or orbitals brings, so the crystal may be unstable against one.", "The hull is built from a list of measured and predicted phases of these elements, in the same method. Most of those were relaxed by a learned potential and then loosely by DFT, which in a few left the potential's cell as it was.", "In our tests the cohesive energies of 22 transition metals missed by 0.4 eV per atom on average, and a compound carries its elements' errors in proportion.", "The states at the Fermi level are averaged over about 0.1 eV.", "A label such as Rh1 counts that element's sites, in the structure's order.", "The formation energy is relative to ferromagnetic fcc Co (lower in r²SCAN than its usual form), fcc Rh and α-Ga.", "Our list of phases has no other structure of this formula, so none was compared.", "r²SCAN puts the magnetic metals Cr, Fe and Co too low in energy beside many of their compounds, so one that has been made can seem unstable, most of all where that element is among its competing phases. In our tests, the formation energies of CoSb, Co₂P, Zr₂Co, HfCo₂, FeGe, FeSi and Cr₃Si lay about 0.1 to 0.2 eV per atom above measured ones, but those of Pt's alloys with Cr or Fe (CrPt₃, FePt, FePt₃ and Fe₃Pt) lay about as far below.", "r²SCAN can give a metal moments that are too large, or that the real one lacks, and can choose the wrong order."], "caution": "Some of these results are doubtful; see the notes after them.", "values": {"formation_energy_eV_per_atom": -0.639, "energy_above_hull_meV_per_atom": 0, "cohesive_energy_eV_per_atom": 4.94, "band_gap_eV": 0.0, "states_at_fermi_level_per_eV_per_atom": 0.18, "unenhanced_sommerfeld_coefficient_mJ_per_K2_per_mol_of_atoms": 0.44, "density_g_per_cm3": 10.59, "volume_Å3_per_atom": 13.39, "magnetic_order": "ferromagnetic", "kind_of_order_is_decided_in_this_method": false, "net_moment_μB_per_formula_unit": 2.6, "dimensions_of_bonding": 3, "is_polar": false, "nearest_neighbours_Å": {"Rh–Ga": 2.54, "Co–Rh": 2.61}, "neighbours": {"Co": "8 Rh (4 at 2.61 and 4 at 2.62 Å) and 6 Ga (4 at 2.92 and 2 at 2.99 Å)", "Rh1": "6 Ga (2 at 2.54, 2 at 2.57 and 2 at 2.58 Å), 2 Co at 2.61 Å and 6 Rh (1 at 2.92, 4 at 3.01 and 1 at 3.07 Å)", "Rh2": "7 Ga at 2.57 to 2.64 Å, 1 Co at 2.62 Å and 6 Rh at 2.95 to 3.03 Å", "Ga1": "8 Rh (4 at 2.57 and 4 at 2.60 Å), 2 Co at 2.99 Å and 4 Ga at 3.00 Å", "Ga2": "8 Rh (2 at 2.57 and 6 at 2.58 Å) and 6 Ga (4 at 3.00 and 2 at 3.04 Å)", "Ga3": "8 Rh (2 at 2.54, 4 at 2.60 and 2 at 2.64 Å), 2 Co at 2.92 Å and 4 Ga (2 at 3.00 and 2 at 3.04 Å)"}, "lowest_mixture_of_other_formulas": [{"formula": "RhGa", "space_group": "Pm-3m", "share_of_atoms": 0.809, "formation_energy_eV_per_atom": -0.727, "structure_is_from": "the Materials Project"}, {"formula": "Co7Rh6", "space_group": "R-3m", "share_of_atoms": 0.155, "formation_energy_eV_per_atom": -0.029, "structure_is_from": "our own calculations"}, {"formula": "Rh2Ga", "space_group": "Pnma", "share_of_atoms": 0.036, "formation_energy_eV_per_atom": -0.487, "structure_is_from": "Alexandria"}], "energy_above_that_mixture_meV_per_atom": -28}, "structure": {"cell": {"a": 4.227, "b": 5.989, "c": 12.694}, "sites": [["Co", "2a", 0, 0, 0], ["Rh", "4h", 0, 0.2437, 0.5], ["Rh", "8l", 0, 0.2528, 0.1688], ["Ga", "2d", 0.5, 0, 0.5], ["Ga", "4i", 0, 0, 0.332], ["Ga", "4j", 0.5, 0, 0.1593]], "relaxed_in": "r²SCAN", "before_relaxation": {"source": "a calculated one from the Alexandria database", "space_group": "Immm", "cell": {"a": 4.255, "b": 6.065, "c": 12.824}, "sites": [["Co", "2a", 0, 0, 0], ["Rh", "4h", 0, 0.2442, 0.5], ["Rh", "8l", 0, 0.2523, 0.1683], ["Ga", "2d", 0.5, 0, 0.5], ["Ga", "4i", 0, 0, 0.3319], ["Ga", "4j", 0.5, 0, 0.1586]]}}, "notes_on_the_results": {"notes": ["The relaxed crystal is itself among the listed phases, one from Alexandria.", "The magnetic order is undecided, since the states that were compared may fill their orbitals differently."]}, "run_times": {"relaxation_and_ground_state": ["The learned potential PET-OMat, first guess at the structure, which DFT may not use (12 atoms): 12 s on 4 vCPUs (AMD EPYC).", "r²SCAN single point, 2 runs (12 atoms): 17 s (72 k-points, spin-polarised) and 17 s (320 k-points, light settings) on 4 vCPUs (AMD EPYC).", "r²SCAN single point, 10 runs (spin-polarised): from 10 s (12 atoms, 432 k-points, light settings) to 1.7 min (24 atoms, 288 k-points) on 16 vCPUs (AMD EPYC), summing to 6.0 min.", "r²SCAN relaxation, 3 runs (spin-polarised): from 24 s (12 atoms, 240 k-points, 6 steps) to 43 s (24 atoms, 135 k-points, 5 steps) on 16 vCPUs (AMD EPYC), summing to 99 s.", "r²SCAN relaxation (24 atoms, 135 k-points, spin-polarised, 4 steps): 5.6 min on 32 vCPUs (AMD EPYC).", "r²SCAN single point, 2 runs (24 atoms, 288 k-points, spin-polarised): 3.9 to 4.3 min each on 32 vCPUs (AMD EPYC).", "r²SCAN single point with band energies (12 atoms, 540 k-points, bands at 233 k-points, spin-polarised): 35 s on 16 vCPUs (AMD EPYC).", "Together these used 9.6 vCPU-hours."]}}